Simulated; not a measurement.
{"formula": "MgPd2Sn", "space_group": "Fm-3m", "property": "Raman spectrum", "method": {"name": "harmonic modes at Γ, from force constants by perturbation theory in r²SCAN", "program": "The DFT code, with our own scripts for the modes and their symmetries", "known_error": "In our tests on 8 metals, half of 23 measured Raman lines were met within 2.1%, but three were 13 to 15% off."}, "notes": ["The lines' areas aren't calculated.", "The k-points can move a metal's low modes far: in our tests a denser mesh raised one by half in one metal, and made a large imaginary one real in another.", "The values leave out spin–orbit coupling."], "caution": "Some of these results are doubtful; see the notes after them.", "values": {"lines_allowed_by_symmetry": 1, "strongest_line_cm-1": 96, "strongest_line_percent_of_area": null, "strongest_line_efficiency_1e-9_per_cm_per_sr": null, "total_efficiency_1e-9_per_cm_per_sr": null, "lines": [{"frequency_cm-1": 96, "symmetry": "T2g", "kinetic_energy_and_motion": "Pd 100%"}], "optical_modes_by_where_symmetry_allows_them": {"Raman": "T2g", "infrared": "2T1u"}}, "structure": {"cell": {"a": 6.44}, "sites": [["Mg", "4a", 0, 0, 0], ["Pd", "8c", 0.25, 0.25, 0.25], ["Sn", "4b", 0.5, 0.5, 0.5]], "relaxed_in": "r²SCAN", "starting_structure": "a calculated one from the Open Quantum Materials Database"}, "ground_state": {"method": "r²SCAN", "program": "dft", "energy_above_hull_meV_per_atom": 0, "magnetic_order": "none"}, "notes_on_the_results": {"notes": ["In r²SCAN the crystal has no gap, so any laser would be in resonance.", "A separate calculation of its harmonic spectrum, by frozen waves, found no imaginary mode at its own wavevectors."]}, "run_times": {"this_property": ["r²SCAN DFPT Γ-point phonons with their ground state (4 atoms, 15×15×15 k-mesh): 3.7 min on 16 vCPUs (Intel Xeon)."]}}